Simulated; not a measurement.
{"formula": "Nb3Os", "space_group": "Pm-3n", "property": "Bader charges", "method": {"name": "r²SCAN, with Bader's analysis of the density", "program": "our DFT code", "known_error": "In our tests on over 100 crystals, our DFT code's and VASP's mean charges of an element differed by 0.01 e in the median, and by about 0.3 e at most, in perchlorates, where our DFT code's match a calculation with all the electrons."}, "notes": ["A Bader charge is not an oxidation state: in a salt it's usually smaller, and in an alloy it also counts how the atoms share the space.", "Our own script averages the atoms' charges, and gives any maximum of the density on a bond between two like atoms of a non-metal or metalloid to those atoms.", "Electrons between the atoms, as in an electride, count as an atom's unless the density has a maximum there.", "The values leave out spin–orbit coupling."], "values": {"mean_charges_e": {"Nb": 0.73, "Os": -2.18}, "mean_basin_volumes_Å3": {"Nb": 14.8, "Os": 23.8}}, "structure": {"cell": {"a": 5.147}, "sites": [["Nb", "6c", 0.25, 0, 0.5], ["Os", "2a", 0, 0, 0]], "relaxed_in": "r²SCAN", "starting_structure": "a measured one from the Crystallography Open Database"}, "ground_state": {"method": "r²SCAN", "program": "our DFT code", "energy_above_hull_meV_per_atom": 0, "magnetic_order": "none"}, "run_times": {"this_property": ["Our DFT code, r²SCAN single point with Bader charges (8 atoms, 686 k-points): 15 s on 4 vCPUs (AMD EPYC)."]}}